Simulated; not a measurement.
{"formula": "MgSiO3", "space_group": "Cmcm", "property": "elastic stiffness", "method": {"name": "r²SCAN, from the stresses under strains of about 1% with the atoms relaxed, at 0 K", "program": "dft", "known_error": "In our tests of r²SCAN on semiconductors and insulators without moments, the bulk modulus was typically 6% from the measured one (167 crystals), and the shear modulus 4%, mostly too high (57)."}, "notes": ["The constants are the independent ones, in Voigt's notation, with x along a and y in the plane of a and b.", "The first three moduli are a polycrystal's, as Hill's means of Reuss's and Voigt's bounds, and they give the sound speeds and the Debye temperature. The hydrostatic bulk modulus is a single crystal's, in the limit of zero pressure. The minimum conductivity is Cahill's estimate of what vibrations alone would carry in the same solid fully disordered, at high temperature, and isn't the crystal's.", "An elastically stable crystal can still have unstable vibrations.", "The remaining notes are on the crystal's structure and ground state.", "The gap in r²SCAN is typically 20 to 30% too narrow, by our tests."], "values": {"bulk_modulus_GPa": 225, "shear_modulus_GPa": 130, "young_modulus_GPa": 326, "poisson_ratio": 0.26, "elastically_stable": true, "elastic_constants_GPa": {"C11": 629, "C12": 39.7, "C13": 84.5, "C22": 437, "C23": 109, "C33": 505, "C44": 79.3, "C55": 114, "C66": 79.2}, "density_g_per_cm3": 4.1, "hydrostatic_bulk_modulus_GPa": 223, "bulk_modulus_bounds_GPa": [223, 226], "shear_modulus_bounds_GPa": [115, 144], "universal_anisotropy_index": 1.3, "bulk_over_shear_modulus": 1.73, "young_moduli_along_x_y_z_GPa": [614, 413, 469], "linear_compressibilities_along_x_y_z_per_TPa": [1.29, 1.83, 1.37], "longitudinal_sound_speed_km_per_s": 9.84, "transverse_sound_speed_km_per_s": 5.62, "mean_sound_speed_km_per_s": 6.24, "debye_temperature_K": 925, "minimum_lattice_thermal_conductivity_W_per_m_K": 2.9}, "measured": ["Measured on MgSiO3 (enstatite, Pbca): Debye temperature 731 K (from elastic constants, from room-temperature mean sound velocity).", "Measured on MgSiO3 (orthorhombic): Poisson's ratio 0.216 (single crystal, 298 K, Hill average from single-crystal elastic constants, Brillouin scattering).", "Measured on MgSiO3 (Pbca): Poisson's ratio 0.215 (295 K, Voigt-Reuss-Hill average of measured elastic constants).", "Measured on MgSiO3 (phase not stated): Young's modulus 90 GPa (ceramic).", "Measured: bulk modulus 205.4 GPa (post-perovskite, zero-pressure value from equation-of-state fit to high-pressure data, laser-heated diamond anvil cell).", "Measured: bulk modulus 248 GPa (post-perovskite, zero-pressure value from equation-of-state fit to high-pressure data, laser-heated diamond anvil cell).", "Measured on MgSiO3 (enstatite, Pbca): density 3.19 g/cm³ (initial density before shock).", "Measured on MgSiO3 (enstatite, Pbca): density 3.25 g/cm³ (natural gem material, typical value).", "Measured on MgSiO3 (enstatite, Pbca): density 3.2 g/cm³ (approximate value).", "Measured on MgSiO3 (perovskite, Pnma): longitudinal speed of sound 10.94 km/s (298 K).", "Measured on MgSiO3 (Pnma): longitudinal speed of sound 11.03 km/s (isotropic average of Brillouin elastic constants).", "Measured on MgSiO3 (bridgmanite, Pnma): longitudinal speed of sound 10.94 km/s.", "Measured on MgSiO3 (Pbca): mean speed of sound 5.376 km/s (measured elastic constants).", "Measured on MgSiO3 (bridgmanite, Pnma): shear modulus 184.2 GPa.", "Measured on MgSiO3 (orthorhombic perovskite, Pnma): shear modulus 184 GPa.", "Measured on MgSiO3 (perovskite (GdFeO3 type), Pnma): shear modulus 184.2 GPa (Hill average).", "Measured on MgSiO3 (perovskite, Pnma): transverse speed of sound 6.58 km/s (298 K).", "Measured on MgSiO3 (bridgmanite, Pnma): transverse speed of sound 6.69 km/s.", "Measured on MgSiO3 (perovskite, Pnma): transverse speed of sound 6.69 km/s (298 K, isotropic average)."], "structure": {"cell": {"a": 2.685, "b": 9.093, "c": 6.656}, "sites": [["Mg", "4c", 0, 0.2601, 0.25], ["Si", "4a", 0, 0, 0], ["O", "4c", 0, 0.9272, 0.25], ["O", "8f", 0, 0.3739, 0.5557]], "relaxed_in": "r²SCAN", "starting_structure": "a calculated one from the Materials Project"}, "ground_state": {"method": "r²SCAN", "program": "dft", "energy_above_hull_meV_per_atom": 246, "magnetic_order": "none"}, "notes_on_the_results": {"notes": ["The remaining notes are on the crystal's structure and ground state.", "The crystal lies 246 meV per atom above another structure of this formula, a measured one (COD 1548551) in space group P2_1/c."]}, "run_times": {"this_property": ["r²SCAN relaxation in a fixed cell for the elastic constants, 6 runs (10 atoms, 288 k-points): from 8 s (5 steps) to 14 s (4 steps) on 16 vCPUs, summing to 65 s.", "r²SCAN relaxation in a fixed cell for the elastic constants (10 atoms, 288 k-points, 1 step): 8 s on 4 vCPUs (AMD EPYC).", "Together these used 18 vCPU-minutes."]}}